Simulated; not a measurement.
{"formula": "SrBi2O6", "space_group": "P-31m", "property": "elastic stiffness", "method": {"name": "r²SCAN, from the stresses under strains of about 1% with the atoms relaxed, at 0 K", "program": "dft", "known_error": "In our tests of r²SCAN on semiconductors and insulators without moments, the bulk modulus was typically 6% from the measured one (167 crystals), and the shear modulus 4%, mostly too high (57)."}, "notes": ["The constants are the independent ones, in Voigt's notation, with x along a and y in the plane of a and b.", "The first three moduli are a polycrystal's, as Hill's means of Reuss's and Voigt's bounds, and they give the sound speeds and the Debye temperature. The hydrostatic bulk modulus is a single crystal's, in the limit of zero pressure. The minimum conductivity is Cahill's estimate of what vibrations alone would carry in the same solid fully disordered, at high temperature, and isn't the crystal's.", "An elastically stable crystal can still have unstable vibrations.", "The values leave out spin–orbit coupling.", "The remaining notes are on the crystal's structure and ground state.", "The gap in r²SCAN is typically 20 to 30% too narrow, by our tests."], "caution": "The crystal's structure or ground state is in some doubt; see the notes after the results.", "values": {"bulk_modulus_GPa": 82.7, "shear_modulus_GPa": 37.7, "young_modulus_GPa": 98.2, "poisson_ratio": 0.3, "elastically_stable": true, "elastic_constants_GPa": {"C11": 181, "C12": 95.0, "C13": 48.5, "C33": 83.0, "C44": 36.6, "C15": 11.6}, "density_g_per_cm3": 6.92, "hydrostatic_bulk_modulus_GPa": 73.4, "bulk_modulus_bounds_GPa": [73.4, 92.0], "shear_modulus_bounds_GPa": [35.3, 40.0], "universal_anisotropy_index": 0.92, "bulk_over_shear_modulus": 2.19, "young_moduli_along_x_y_z_GPa": [115, 115, 65.9], "linear_compressibilities_along_x_y_z_per_TPa": [1.9, 1.9, 9.83], "longitudinal_sound_speed_km_per_s": 4.38, "transverse_sound_speed_km_per_s": 2.33, "mean_sound_speed_km_per_s": 2.61, "debye_temperature_K": 308, "minimum_lattice_thermal_conductivity_W_per_m_K": 0.79}, "structure": {"cell": {"a": 5.571, "c": 5.368}, "sites": [["Sr", "1a", 0, 0, 0], ["Bi", "2d", "1/3", "2/3", 0.5], ["O", "6k", 0.3707, 0, 0.283]], "relaxed_in": "r²SCAN", "starting_structure": "a measured one from the Crystallography Open Database"}, "ground_state": {"method": "r²SCAN", "program": "dft", "energy_above_hull_meV_per_atom": 21, "magnetic_order": "none"}, "notes_on_the_results": {"notes": ["The remaining notes are on the crystal's structure and ground state.", "Learned potentials relaxed some other structures of this formula and put them higher, and DFT didn't calculate them, so one may still be lower."]}, "run_times": {"this_property": ["r²SCAN relaxation in a fixed cell for the elastic constants, 4 runs (9 atoms, 150 k-points): from 8 s (5 steps) to 20 s (4 steps) on 16 vCPUs, summing to 52 s.", "r²SCAN relaxation in a fixed cell for the elastic constants (9 atoms, 150 k-points, 2 steps): 12 s on 4 vCPUs (AMD EPYC).", "Together these used 15 vCPU-minutes."]}}